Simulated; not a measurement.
{"formula": "Sc6SiSe2S3", "space_group": "C2/m", "property": "electric field gradients and quadrupole couplings", "method": {"name": "r²SCAN", "program": "dft", "known_error": "In our tests on 74 crystals, 83 quadrupole couplings of various elements lay typically 10% from the measured ones, and within 25% four times in five, though small ones can be far off."}, "notes": ["The gradients are for atoms at rest. Vzz is the tensor's principal value of largest size. A coupling is the size of eQVzz/h, for the isotope's tabulated quadrupole moment Q (Stone, IAEA, INDC(NDS)-0833, 2021). A site's number counts its element's sites in the structure's order."], "caution": "Some of these results are doubtful; see the notes after them.", "values": {"sites": {"Sc1": {"Vzz_1e21_V_per_m2": -2.14, "asymmetry": 0.07, "Vzz_axis": "along its bonds to S and Si", "isotope": "45Sc", "quadrupole_coupling_size_MHz": 11.4, "highest_NQR_line_MHz": 2.44}, "Sc2": {"Vzz_1e21_V_per_m2": -2.0, "asymmetry": 0.04, "Vzz_axis": "along its bonds to S and Si", "isotope": "45Sc", "quadrupole_coupling_size_MHz": 10.6, "highest_NQR_line_MHz": 2.28}, "Si": {"Vzz_1e21_V_per_m2": -0.28, "asymmetry": 0.89}, "Se": {"Vzz_1e21_V_per_m2": 1.2, "asymmetry": 0.26}, "S1": {"Vzz_1e21_V_per_m2": 1.88, "asymmetry": 0.45, "isotope": "33S", "quadrupole_coupling_size_MHz": 3.15, "highest_NQR_line_MHz": 1.63}, "S2": {"Vzz_1e21_V_per_m2": -1.35, "asymmetry": 0.5, "isotope": "33S", "quadrupole_coupling_size_MHz": 2.27, "highest_NQR_line_MHz": 1.18}}}, "structure": {"cell": {"a": 6.551, "b": 11.356, "c": 6.531, "beta": 109.51}, "sites": [["Sc", "4i", 0.2315, 0, 0.7421], ["Sc", "8j", 0.2449, 0.1583, 0.2595], ["Si", "2a", 0, 0, 0], ["Se", "4g", 0, 0.3334, 0], ["S", "2d", 0, 0.5, 0.5], ["S", "4h", 0, 0.1707, 0.5]], "relaxed_in": "r²SCAN", "starting_structure": "a calculated one from the Alexandria database"}, "ground_state": {"method": "r²SCAN", "program": "dft", "energy_above_hull_meV_per_atom": 21, "magnetic_order": "none"}, "notes_on_the_results": {"notes": ["At Si, Se, S1 and S2, a coarser mesh of k-points may change the gradient by up to a quarter, or by 0.04 × 10²¹ V/m² where it is small.", "Where the asymmetry is near 1, Vzz's sign and axis say little."]}, "run_times": {"this_property": ["r²SCAN single point with electric field gradients, 2 runs (12 atoms): 13 s (448 k-points) and 35 s (840 k-points) on 16 vCPUs."]}}